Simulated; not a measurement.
{"formula": "MoS2", "space_group": "R3m", "property": "point defect", "of": {"defect": "Pm on Mo's site"}, "method": {"name": "HSE06 supercell at one k-point, with the atoms relaxed from where r²SCAN+rVV10 left them after a search in PBEsol, and corrected for its size, with r²SCAN+rVV10's changes of energy in a larger supercell of 96 atoms, with the 4f electrons of Pm held in the core, as many as Pm³⁺ has", "program": "VASP 6.6.1, with our DFT code for the band gap and the permittivities, our DFT code for the step to the valence-band top and the gap's change on relaxing, and pydefect 0.10.1 for the correction", "known_error": "This sort of defect wasn't checked systematically, but donors' levels deeper than 0.1 eV were 0.3 eV from measured ones on average, and anion vacancies' 0.5 eV; any level at which the 4f shell of Pm gains or loses an electron is missing, and so is any charge that needs one; those tests had no larger supercell and no relaxation in the hybrid. Any check of this hybrid's levels against measurement, here or in the notes, used r²SCAN's step from the supercell's highest filled level to the valence-band top. None was repeated with the hybrid's own step, which is used here. That step is calculated in our DFT code, and is taken to be the same in VASP."}, "notes": ["Charges from +1 to −1 were calculated, in a supercell of 48 atoms whose images lie 9.6 Å apart. There, at one mean-value k-point, away from Γ, VASP relaxed twelve defect structures with PBEsol, and then, with r²SCAN+rVV10, the best at each charge that the defect held. A relaxation stops, often at its first step in the second functional, once it is predicted to gain under 4 meV more in the first or 8 meV in the second, and that gain is counted. One that runs out of steps may have up to 50 meV left. The size correction (after Kumagai and Oba) uses a static permittivity of 5.9 to 15.0 by axis.", "No charge more negative than −1 was calculated, though it may reach one, so a level may be missing. This Pm has three valence electrons fewer than the Mo that it replaces, so the defect could take electrons as far as a charge of −3, and may well have further acceptor levels. Only the nearest neighbours are listed, so longer bonds may be left out."], "caution": "Some of these results are doubtful; see the notes after them.", "structure": {"cell": {"a": 3.175, "c": 18.582}, "sites": [["Mo", "3a", 0, 0, 0], ["S", "3a", 0, 0, 0.2497], ["S", "3a", 0, 0, 0.417]], "relaxed_in": "r²SCAN+rVV10", "starting_structure": "a measured one from the Crystallography Open Database"}, "values": {"host_band_gap_eV": 1.28, "stable_charges": [0, -1], "further_charges_may_be_stable": true, "transition_levels": [{"charges": "0/-1", "above_valence_band_eV": null, "below_conduction_band_eV": null}]}, "ground_state": {"method": "r²SCAN+rVV10", "program": "our DFT code", "energy_above_hull_meV_per_atom": 0, "magnetic_order": "none"}, "notes_on_the_results": {"notes": ["VASP then relaxed the perfect cell and three of the defect's structures in HSE06, on the same lattice but without dispersion forces. The perfect cell's atoms moved by up to 0.02 Å, which gained 0.16 eV, and the defect's structures were given the same moves beforehand. The valence-band top is the perfect cell's highest level, moved by HSE06's own step from its k-point to the true top. The gap of 1.28 eV is HSE06's by our DFT code on r²SCAN's structure, less the 0.14 eV by which relaxing narrowed it in the crystal's own cell. The step from the perfect cell's highest filled level to the valence-band top is 0.59 eV, by two HSE06 runs in our DFT code: the relaxed perfect supercell at its one k-point, and the crystal's own cell on a k-mesh, with its atoms given that part of the supercell's moves which keeps the crystal's symmetry. Having only one k-point shifts that level, usually downwards through the exact exchange, and counting the step from it cancels that error.", "A carrier is widely spread in the hybrid. In so small a cell its exchange with itself and the size correction then make its level too deep, so that isn't settled. In our tests such acceptors came out 0.15 to 0.35 eV deeper than measured.", "With r²SCAN+rVV10, VASP also relaxed the states that are stable or nearly so in a larger supercell, of 96 atoms whose images lie 12.7 Å apart, and corrected them likewise. That changed their energies by +0.03 eV at 0 and +0.07 eV at −1. HSE06 wasn't run in that cell, and its energies at those charges are given the same changes.", "As the Fermi level rises through the gap, the defect's charge goes from 0 to −1. (0/−1) isn't settled, and came out 0.01 eV above the valence-band top and 1.27 eV below the conduction-band bottom. No positive state was found to be stable in the gap.", "Counting from the valence-band top, the study from r²SCAN+rVV10's energies, in HSE06's gap of 1.42 eV on r²SCAN's structure, has (0/−1) not settled.", "At a charge of −1, it has 6 S at 2.62 to 2.65 Å, where Mo had 6 S at 2.39 Å. At a charge of 0, with one unpaired electron and 81% of the atoms' spin on six Mo, it has 6 S at 2.64 Å, where Mo had 6 S at 2.39 Å.", "The defect's own relaxation in HSE06 gained 0.01 eV at +1, 0.03 eV at 0 and 0.00 eV at −1. At a charge of 0 a carrier has a wide orbital, which in so small a cell gains up to 0.15 eV too much by exchange with itself, so it may be bound that much less.", "The 4f electrons of Pm are held in the core, so any band edge, level or trapping that they would bring is left out. Not every starting structure settled in the search for a distortion that traps a hole at a charge of −1, so a lower state at a charge of 0 may have been missed.", "The remaining notes are on the crystal's structure and ground state.", "At its size, the gap in r²SCAN+rVV10 is typically 20 to 40% too narrow, by our tests, and can be under half the real one."]}, "run_times": {"this_property": ["Our DFT code, r²SCAN single point, 2 runs (3 atoms): 2 s (196 k-points) and 3 s (722 k-points) on 4 vCPUs (AMD EPYC).", "Our DFT code, r²SCAN single point with band energies, 3 runs (3 atoms): from 6 s (196 k-points, bands at 38 k-points) to 9 s (196 k-points, bands at 151 k-points) on 4 vCPUs (AMD EPYC), summing to 23 s.", "Our DFT code, HSE06 single point with band energies (3 atoms, 432 k-points, bands at 2 k-points): 18 s on 16 vCPUs (AMD EPYC).", "Our DFT code, r²SCAN DFPT Γ-point phonons, permittivity and Born charges with their ground state (3 atoms, 338 k-points, further k-points of its own for the field's response): 28 s on 4 vCPUs (AMD EPYC).", "pydefect, finite-size charge corrections, 14 runs: 2 to 3 s each on 4 vCPUs, summing to 30 s.", "Our DFT code, HSE06 single point of the perfect supercell for the step to the valence-band top (48 atoms, 1 k-point): 14 s on 16 vCPUs (Intel Xeon).", "Our DFT code, HSE06 single point with band edges, on the relaxed atoms, for the step to the valence-band top (3 atoms, 324 k-points): 12 s on 16 vCPUs (Intel Xeon).", "Our DFT code, HSE06 single point with band edges for the step to the valence-band top (3 atoms, 324 k-points): 8 s on 16 vCPUs (Intel Xeon).", "Its runs, timed or not, include those on the perfect crystal, and the semilocal search for the defect's structures."]}}